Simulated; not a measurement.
{"formula": "Rb2MnBr4", "space_group": "P2_1/m", "property": "effective masses", "method": {"name": "r²SCAN+U+rVV10 without spin–orbit coupling or phonons, as the bare bands' conductivity masses, averaged over each edge's carriers at 300 K", "program": "The DFT code and BoltzTraP2 26.3.1"}, "notes": ["A carrier's mass is the harmonic mean over directions.", "The distance to the next band is the least at one k-point, among the states within 0.1 eV of the edge.", "The masses are averaged over magnetic domains.", "The moments are held in their order, which a real crystal may have lost at 300 K. Another order, even of nearly the same energy, can halve or double a heavy mass.", "These masses can depend strongly on the U, and with the same U two codes differed by a quarter in one of our tests. Real carriers in such a crystal may hop as small polarons, which are left out.", "The remaining notes are on the crystal's structure and ground state.", "In our tests on five chlorides and bromides, the gap in r²SCAN with a U was up to 1.5 eV too narrow.", "r²SCAN+U+rVV10 can choose the wrong magnetic order, or give one to a crystal that really has none."], "caution": "Some of these results are doubtful; see the notes after them.", "structure": {"cell": {"a": 7.237, "b": 7.488, "c": 9.708, "beta": 110.08}, "sites": [["Rb", "2e", 0.1954, 0.25, 0.0385], ["Rb", "2e", 0.295, 0.25, 0.5834], ["Mn", "2e", 0.7912, 0.25, 0.2144], ["Br", "2e", 0.5725, 0.25, 0.3632], ["Br", "2e", 0.6212, 0.25, 0.9406], ["Br", "4f", -0.0232, 0.0083, 0.7222]], "relaxed_in": "r²SCAN+U+rVV10 (U = 1.7 eV on Mn)", "starting_structure": "a calculated one from the Alexandria database"}, "values": {"electron_mass_mₑ": 0.44, "electron_masses_by_direction_mₑ": {"at 6° from [101]": 0.43, "across that direction": 0.44}, "electron_density_of_states_mass_mₑ": 0.42, "effective_density_of_conduction_states_at_300_K_per_cm3": 6.9e+18, "distance_to_the_next_conduction_band_of_its_spin_eV": 0.31, "hole_mass_mₑ": 3.5, "hole_masses_by_direction_mₑ": {"along b": 1.3, "at 4° from a": 18, "at 4° from the normal to the ab plane": 25}, "hole_density_of_states_mass_mₑ": 5.1, "effective_density_of_valence_states_at_300_K_per_cm3": 2.9e+20, "distance_to_the_next_valence_band_of_its_spin_eV": 0.0}, "ground_state": {"method": "r²SCAN+U+rVV10", "program": "dft", "energy_above_hull_meV_per_atom": 22, "magnetic_order": "antiferromagnetic"}, "notes_on_the_results": {"notes": ["The magnetic cell is twice as large as the crystal's primitive cell. That folds the bands, so the next band can be the same one, brought from another wavevector.", "The remaining notes are on the crystal's structure and ground state.", "Another structure of this formula, one from the Materials Project in space group I4/mmm, lies 12 meV per atom below the crystal."], "on_the_method": {"known_error": "We have no test on magnets or on bands as narrow as its holes', whose masses depend strongly on the functional and the U, and whose real carriers often hop as small polarons."}}, "run_times": {"this_property": ["r²SCAN+U+rVV10 single point with band energies, 6 runs (28 atoms, 45 k-points, spin-polarised): from 35 s (bands at 7 k-points) to 5.7 min (bands at 320 k-points) on 16 vCPUs (Intel Xeon), summing to 17 min.", "BoltzTraP2, band interpolation and Boltzmann transport (28 atoms, 26 bands, 515 irreducible k-points): 19 s on 4 vCPUs (Intel Xeon).", "Together these used 4.7 vCPU-hours."]}}